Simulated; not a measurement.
{"formula": "Ca2Sb2S5", "space_group": "P2_1/c", "property": "point defect", "of": {"defect": "Ca on Sb's site", "site": ["Sb", "4e", 0.3846, 0.6596, 0.9467]}, "method": {"name": "DD-RSH-CAM supercell at one k-point, with the atoms held where r²SCAN+rVV10 left them after a search in PBEsol, and corrected for its size", "program": "VASP 6.6.1, with our DFT code for the band gap and the permittivities, our DFT code for the step to the valence-band top, and pydefect 0.10.1 for the correction", "known_error": "This sort of defect wasn't checked systematically, but donors' levels deeper than 0.1 eV were 0.4 eV from measured ones on average, and anion vacancies' 0.2 eV. Any check of this hybrid's levels against measurement, here or in the notes, used r²SCAN's step from the supercell's highest filled level to the valence-band top. None was repeated with the hybrid's own step, which is used here. That step is calculated in our DFT code, and is taken to be the same in VASP."}, "notes": ["Charges from +1 to −1 were calculated, in a supercell of 72 atoms whose images lie 11.4 Å apart. There, at one mean-value k-point, away from Γ, VASP relaxed twelve defect structures with PBEsol, and then, with r²SCAN+rVV10, the best at each charge that the defect held. A relaxation stops, often at its first step in the second functional, once it is predicted to gain under 4 meV more in the first or 8 meV in the second, and that gain is counted. One that runs out of steps may have up to 50 meV left. The size correction (after Kumagai and Oba) uses a static permittivity of 12.1 to 19.0 by axis. Of two sites it is on the one that is lowest at a charge of −1, by 0.05 eV in PBEsol. Its other charges were started only there, and on another site its levels may differ.", "This Ca has no valence electron left to give once the defect's charge is −1, so at +1 the further holes are on the host's atoms. Only the nearest neighbours are listed, so longer bonds may be left out.", "The remaining notes are on the crystal's structure and ground state.", "The gap in r²SCAN+rVV10 is typically 20 to 30% too narrow, by our tests."], "structure": {"cell": {"a": 15.04, "b": 5.689, "c": 11.33, "beta": 111.17}, "sites": [["Ca", "4e", 0.1059, 0.2211, 0.3068], ["Ca", "4e", 0.3342, 0.231, 0.1672], ["Sb", "4e", 0.124, 0.7421, 0.5721], ["Sb", "4e", 0.3846, 0.6596, 0.9467], ["S", "4e", 0.0976, 0.7225, 0.2754], ["S", "4e", 0.1209, 0.191, 0.0633], ["S", "4e", 0.2983, 0.7309, 0.1581], ["S", "4e", 0.3044, 0.2206, 0.4033], ["S", "4e", 0.4998, 0.0111, 0.6534]], "relaxed_in": "r²SCAN+rVV10", "starting_structure": "a measured one from the Crystallography Open Database"}, "values": {"host_band_gap_eV": 2.39, "stable_charges": [1, -1], "transition_levels": [{"charges": "+1/-1", "above_valence_band_eV": null, "below_conduction_band_eV": null}]}, "ground_state": {"method": "r²SCAN+rVV10", "program": "our DFT code", "energy_above_hull_meV_per_atom": 1, "magnetic_order": "none"}, "notes_on_the_results": {"notes": ["VASP then ran DD-RSH-CAM on four of the defect's structures and on the perfect cell, with the atoms held. Those are the states that were stable in r²SCAN or might become so, and the hybrid hasn't tested any other charge. The valence-band top is the perfect cell's highest level, moved by DD-RSH-CAM's own step from its k-point to the true top, and the gap of 2.4 eV is DD-RSH-CAM's by our DFT code. These values leave out spin–orbit coupling, which narrows the ground state's gap by 0.05 eV. The step from the perfect cell's highest filled level to the valence-band top is 0.38 eV, by two DD-RSH-CAM runs in our DFT code on r²SCAN+rVV10's structures: the perfect supercell at its one k-point, and the crystal's own cell on a k-mesh. Having only one k-point shifts that level, usually downwards through the exact exchange, and counting the step from it cancels that error. DD-RSH-CAM's share of exact exchange falls from 100% at short range to 14% at long range, which is the inverse of the crystal's electronic permittivity, and is half way between at 0.4 Å.", "As the Fermi level rises through the gap, the defect's charge goes from +1 to −1.", "At a charge of −1, it has 6 S at 2.73 to 3.11 Å, where Sb had 5 S at 2.44 to 3.14 Å, and lies 0.5 Å off the site. At a charge of +1, it has 7 S at 2.79 to 3.24 Å, where Sb had 4 S at 2.44 to 3.14 Å, and lies 0.8 Å off the site, and one S atom has moved 1.1 Å off its site, and two S have formed a bond of 2.09 Å.", "With two or more holes, this defect may have a lower structure than the search found, since the atoms around it can then bond or move in more ways than were tried. So the values that this is likeliest to change aren't given, and the others are for the structures that were found."]}, "run_times": {"this_property": ["Our DFT code, r²SCAN DFPT permittivity and Born charges with their ground state (36 atoms, 18 k-points, 240-point k-mesh for the density and further k-points of its own for the field's response): 29 s on one H100 GPU.", "Our DFT code, RPA@r²SCAN dielectric matrix at one q-point with its ground state (36 atoms, 2 k-points, 3,771 empty bands, 100 eV screening cutoff): 8.4 min on 16 vCPUs (Intel Xeon).", "Our DFT code, DD-RSH-CAM single point (36 atoms, 12 k-points): 2.9 min on 32 vCPUs (AMD EPYC).", "Our DFT code, DD-RSH-CAM's screened stand-in single point with band energies (36 atoms, 12 k-points, bands at 2 k-points): 4.9 min on 32 vCPUs (Intel Xeon).", "Our DFT code, r²SCAN single point (36 atoms, 12 k-points): 28 s on 4 vCPUs (AMD EPYC).", "Our DFT code, r²SCAN single point (36 atoms, 48 k-points): 23 s on 16 vCPUs (AMD EPYC).", "Our DFT code, r²SCAN single point with band energies, 6 runs (36 atoms, 12 k-points): from 13 s (bands at 10 k-points) to 52 s (bands at 60 k-points) on 16 vCPUs (AMD EPYC), summing to 2.6 min.", "Our DFT code, HSE06 single point with band energies (36 atoms, 12 k-points, bands at 2 k-points): 3.6 min on 32 vCPUs (Intel Xeon).", "Our DFT code, r²SCAN single point with band energies (36 atoms, 30 k-points, bands at 4 k-points): 25 s on 16 vCPUs (Intel Xeon).", "Our DFT code, r²SCAN DFPT Γ-point phonons, permittivity and Born charges with their ground state (36 atoms, 18 k-points): 92 min on 16 vCPUs (Intel Xeon).", "pydefect, finite-size charge corrections, 20 runs: 2 to 4 s each on 4 vCPUs (AMD EPYC), summing to 48 s.", "Our DFT code, DD-RSH-CAM single point of the perfect supercell for the step to the valence-band top (72 atoms, 1 k-point): 24 s on 16 vCPUs (Intel Xeon).", "Our DFT code, DD-RSH-CAM single point with band edges for the step to the valence-band top (36 atoms, 30 k-points): 1.9 min on 16 vCPUs (Intel Xeon).", "Its runs, timed or not, include those on the perfect crystal, and the semilocal search for the defect's structures."]}}